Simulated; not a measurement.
{"formula": "Sr4Pd2Ag5", "space_group": "P2/m", "property": "Bader charges", "method": {"name": "r²SCAN, with Bader's analysis of the density", "program": "our DFT code", "known_error": "In our tests on over 100 crystals, our DFT code's and VASP's mean charges of an element differed by 0.01 e in the median, and by about 0.3 e at most, in perchlorates, where our DFT code's match a calculation with all the electrons."}, "notes": ["Sites are numbered by element in the order of the structure's list, and are given only where an element's atoms differ by 0.05 e or more.", "A Bader charge is not an oxidation state: in a salt it's usually smaller, and in an alloy it also counts how the atoms share the space.", "Our own script averages the atoms' charges, and gives any maximum of the density on a bond between two like atoms of a non-metal or metalloid to those atoms.", "Electrons between the atoms, as in an electride, count as an atom's unless the density has a maximum there."], "structure": {"cell": {"a": 7.445, "b": 4.399, "c": 8.682, "beta": 91.99}, "sites": [["Sr", "2m", 0.264, 0, 0.5999], ["Sr", "2m", 0.277, 0, 0.1383], ["Pd", "2n", 0.4155, 0.5, 0.362], ["Ag", "1b", 0, 0.5, 0], ["Ag", "2n", 0.0448, 0.5, 0.3371], ["Ag", "2n", 0.3531, 0.5, 0.8752]], "relaxed_in": "r²SCAN", "starting_structure": "a calculated one from the Alexandria database"}, "values": {"mean_charges_e": {"Sr": 1.36, "Pd": -1.03, "Ag": -0.67}, "charges_of_unlike_sites_e": {"Ag1": -0.59, "Ag2": -0.7, "Ag3": -0.69}, "mean_basin_volumes_Å3": {"Sr": 20.1, "Pd": 27.5, "Ag": 29.8}}, "ground_state": {"method": "r²SCAN", "program": "our DFT code", "energy_above_hull_meV_per_atom": 62, "magnetic_order": "none"}, "run_times": {"this_property": ["Our DFT code, r²SCAN single point with Bader charges (11 atoms, 320 k-points): 19 s on 16 vCPUs (AMD EPYC)."]}}